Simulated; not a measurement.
{"formula": "Ca2V2O7", "space_group": "P-1", "property": "quasiparticle band gap", "method": {"name": "G₀W₀ from r²SCAN with the DFT code's correction for the incomplete basis, without phonons or spin–orbit coupling", "program": "The DFT code, with the basis correction from", "known_error": "In our tests on 28 compounds of Ti, V or Cr, G₀W₀ from r²SCAN with the basis correction and the self-energy's diagonal alone missed 9 measured band gaps by 0.3 eV on average (by 6% in the median) and by 0.9 at worst, and was too wide in 7 and too narrow in 2. It lay from 0.27 eV below to 2.61 eV above the 19 measured optical gaps, which excitons can lower, and differed from them by 32% in the median. Spin–orbit coupling was included in 24 of those tests."}, "notes": ["Excitons absorb light below this gap: by some tens of meV in a covalent semiconductor, by up to several tenths of an eV in an oxide, and by 1 to 4 eV where molecular ions or separate groups, such as NO₂⁻ or VO₄³⁻, hold them.", "Coordinates of k are in the reciprocal axes of the conventional cell."], "caution": "Some of these results are doubtful; see the notes after them.", "structure": {"cell": {"a": 6.661, "b": 6.942, "c": 7.023, "alpha": 85.83, "beta": 63.81, "gamma": 82.68}, "sites": [["Ca", "2i", 0.236, 0.448, 0.2374], ["Ca", "2i", 0.244, 0.841, 0.8293], ["V", "2i", 0.2246, 0.9492, 0.3447], ["V", "2i", 0.3021, 0.3335, 0.7337], ["O", "2i", 0.0384, 0.9045, 0.63], ["O", "2i", 0.1402, 0.1809, 0.9214], ["O", "2i", 0.1555, 0.4465, 0.6036], ["O", "2i", 0.2547, 0.7861, 0.1711], ["O", "2i", 0.3643, 0.5061, 0.8603], ["O", "2i", 0.3886, 0.1294, 0.2379], ["O", "2i", 0.4524, 0.8, 0.4364]], "relaxed_in": "r²SCAN", "starting_structure": "a calculated one from the Materials Project"}, "values": {"band_gap_eV": 4.91, "gap_type": "indirect, but nearly direct", "valence_top_at": "zone-boundary point k = (0, 0.5, 0.5)", "conduction_bottom_at": "zone-boundary point k = (0.5, 0, 0)", "least_direct_gap_eV": 4.95, "least_direct_gap_at": "zone-boundary point k = (0, 0.5, 0.5)", "numerical_error_eV": 0.25, "quasiparticle_weight_at_valence_top": 0.74, "quasiparticle_weight_at_conduction_bottom": 0.73, "gap_between_the_same_states_in_r²SCAN_eV": 3.23, "gap_between_the_same_states_with_bare_exchange_eV": null}, "measured": ["Measured: band gap 2.67 eV (powder, UV-visible absorption edge)."], "ground_state": {"method": "r²SCAN", "program": "dft", "energy_above_hull_meV_per_atom": 0, "band_gap_eV": 3.23, "magnetic_order": "none"}, "notes_on_the_results": {"notes": ["Other k-points, in another valley or along a flat band, lie so near an edge in energy that whether the gap is direct is too close to tell.", "On 27 k-points, with the screening and the empty bands cut off at 100 eV, G₀W₀'s gap is an unconverged 5.26 eV between the final edge states. Extrapolating the mesh, from 12 and 27 points, changes that by 0.00 eV. The DFT code's own correction for the incomplete basis, taken from two further runs on that finer mesh, one without it and one with it and with the program's own choice of bands and screening cutoff, changes it by −0.34 eV. An edge lies between the mesh's points, where the correction is interpolated. The numerical error is about ±0.25 eV, mostly from the basis. The basis's share of that error isn't measured for this crystal, but is taken as 40% of the correction, and at least 0.25 eV.", "An edge lies at a k-point that only the coarser mesh has, so the gap with bare exchange isn't given.", "The compact d levels of V converge very slowly with the basis in GW, so where they form a band edge, the gap rests on the DFT code's correction for that basis, and may be off by a few tenths of an eV. Its accuracy isn't established for V, where the error may be larger.", "As is usual, this G₀W₀ takes only the self-energy's diagonal, and linearises the quasiparticle equation. The weights Z are from the runs without the basis correction.", "The DFT code gives the quasiparticle levels and their correction for the basis, and our own scripts extrapolate them in k-points and interpolate them onto a denser mesh of k-points."]}, "run_times": {"this_property": ["G₀W₀@r²SCAN quasiparticle energies with their ground state (22 atoms, 12 k-points, 744 bands, 100 eV screening cutoff): 3.6 min on 16 vCPUs (AMD EPYC).", "G₀W₀@r²SCAN quasiparticle energies with their ground state (22 atoms, 3×3×3 k-mesh, 744 bands, 100 eV screening cutoff): 11 min on 60 vCPUs (AMD EPYC).", "r²SCAN single point with band energies (22 atoms, 36 k-points, bands at 16 k-points): 5 s on 16 vCPUs (AMD EPYC).", "G₀W₀@r²SCAN quasiparticle energies without the basis correction, with their ground state (22 atoms, 3×3×3 k-mesh, 744 bands, 100 eV screening cutoff): 2.8 min on 4 vCPUs (Intel Xeon).", "G₀W₀@r²SCAN quasiparticle energies with the basis correction, with their ground state (22 atoms, 3×3×3 k-mesh, 503 bands, 100 eV screening cutoff): 3.4 min on 4 vCPUs (Intel Xeon).", "Together these used 12 vCPU-hours."]}}